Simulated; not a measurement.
{"formula": "LaCe2Cu2Al7", "space_group": "R-3m", "property": "electric field gradients and quadrupole couplings", "method": {"name": "r²SCAN", "program": "dft", "known_error": "In our tests on 74 crystals, none a known magnet or with a U, 83 quadrupole couplings lay typically 10% from the measured ones, but small ones can be far off, and in four salts with nearly degenerate d orbitals Fe's Mössbauer splittings were mostly 1.6 to 3 times too large."}, "notes": ["The gradients are for atoms at rest. Vzz is the tensor's principal value of largest size. A coupling is the size of eQVzz/h, for the isotope's tabulated quadrupole moment Q (Stone, IAEA, INDC(NDS)-0833, 2021). A site's number counts its element's sites in the structure's order.", "Spin–orbit coupling is left out, which can move the gradients at and beside Ce. In our tests it moved some heavy elements' by next to nothing, and Bi's in Bi₂Se₃ by over half.", "The gradients are those of the magnetic state, whose order, uneven filling of the orbitals or slight distortion can give a site a gradient or an asymmetry that the structure's symmetry forbids. Where it makes a site's atoms differ, the largest is given. An NQR line leaves out the hyperfine field of that order, which would split it.", "The remaining notes are on the crystal's structure and ground state.", "r²SCAN leaves the 4f electron of trivalent Ce at the Fermi level, which can make an insulator a metal. A partly filled 4f shell has several states in r²SCAN, and a calculation can end in one that is up to 0.1 eV per atom above the lowest.", "r²SCAN can give a metal moments that are too large, or that the real one lacks, and can choose the wrong order."], "caution": "Some of these results are doubtful; see the notes after them.", "values": {"sites": {"La": {"Vzz_1e21_V_per_m2": 8.37, "asymmetry": 0.01, "isotope": "139La", "quadrupole_coupling_size_MHz": 41.7, "highest_NQR_line_MHz": 8.93}, "Ce": {"Vzz_1e21_V_per_m2": null}, "Cu": {"Vzz_1e21_V_per_m2": -0.88, "asymmetry": 0.06, "Vzz_axis": "along c", "isotope": "63Cu", "quadrupole_coupling_size_MHz": 4.7, "highest_NQR_line_MHz": 2.35}, "Al1": {"Vzz_1e21_V_per_m2": 1.69, "asymmetry": 0.02, "isotope": "27Al", "quadrupole_coupling_size_MHz": 5.98, "highest_NQR_line_MHz": 1.79}, "Al2": {"Vzz_1e21_V_per_m2": 1.18, "asymmetry": 0.13, "isotope": "27Al", "quadrupole_coupling_size_MHz": 4.19, "highest_NQR_line_MHz": 1.25}}}, "structure": {"cell": {"a": 5.591, "c": 25.929}, "sites": [["La", "3a", 0, 0, 0], ["Ce", "6c", 0, 0, 0.143], ["Cu", "6c", 0, 0, 0.3358], ["Al", "3b", 0, 0, 0.5], ["Al", "18h", 0.1637, 0.8363, 0.256]], "relaxed_in": "r²SCAN", "starting_structure": "a calculated one from the Open Quantum Materials Database"}, "ground_state": {"method": "r²SCAN", "program": "dft", "energy_above_hull_meV_per_atom": 0, "magnetic_order": "antiferromagnetic", "kind_of_order_is_decided_in_this_method": false}, "notes_on_the_results": {"notes": ["In 10²¹ V/m², Vzz comes out as −2.26 (asymmetry 0.41) at Ce. That isn't given as a value, since the f shell may be partly filled, and this calculation can't be relied on for which of its orbitals are filled.", "By Löwdin's projections, Cu's d orbitals hold 9.71 electrons, and dxy + dx²−y² − (dxz + dyz)/2 − dz² is +0.05, with z along the axis of Vzz. These counts move charge from anions to cations, so they compare only between sites with like neighbours, and to about 0.03 electron. A positive imbalance makes Vzz more positive, but uneven p orbitals, which aren't counted, often outweigh it.", "At La, Al1 and Al2, a coarser mesh of k-points may change the gradient by up to a quarter, or by 0.04 × 10²¹ V/m² where it is small.", "The remaining notes are on the crystal's structure and ground state.", "The magnetic order is undecided, since the states that were compared may fill their orbitals differently."]}, "run_times": {"this_property": ["r²SCAN single point with electric field gradients, with its SCF unconverged, 2 runs (24 atoms, 432 k-points, spin-polarised): 18 to 35 min each on 16 vCPUs (Intel Xeon).", "r²SCAN single point with electric field gradients (24 atoms, 432 k-points, spin-polarised): 33 min on 32 vCPUs (Intel Xeon).", "r²SCAN single point with electric field gradients (24 atoms, 200 k-points, spin-polarised): 45 min on 16 vCPUs (Intel Xeon).", "r²SCAN single point (24 atoms, 200 k-points, spin-polarised): 34 min on 16 vCPUs (Intel Xeon).", "Together these used 53 vCPU-hours."]}}